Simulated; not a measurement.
{"formula": "Ca3TeO6", "space_group": "R-3", "property": "lattice thermal conductivity", "of": {"temperature_K": 300}, "method": {"name": "the phonons' Boltzmann equation with three-phonon, four-phonon and isotope scattering, and wave-like tunnelling between branches, on forces from r²SCAN", "program": "The DFT code, phono3py 4.13 and FourPhonon 1.3, with our own scripts for the force constants", "known_error": "In our test of r²SCAN near 300 K on 7 crystals with such strongly damped phonons, it was typically a factor of 1.4 from the measured value, and mostly too low."}, "notes": ["The crystal is taken as perfectly ordered, and any mixing of its elements on one kind of site, as in a solid solution, would usually lower the conductivity, and greatly if their masses differ widely.", "The conductivity is a mean over directions, for the perfect lattice as it is at 0 K, whether or not that survives to this temperature.", "The force constants were fitted to the forces in 142 randomly displaced supercells, with Born charges found by perturbation theory with r²SCAN.", "The strongest bonds set the cubic forces' share, which says little of a loosely held atom.", "The carriers' medians are weighted by the heat that each mode carries, and that of the free path needn't be the product of the other two. These medians follow whichever modes still carry the heat, so more scattering can raise them.", "Branches are counted from the lowest at each wavevector.", "The phonons' mesh has 1,215 wavevectors, and a listed mode's share of the heat is that of all its equivalent wavevectors together. The modes nearest Γ also stand for the longer waves that the mesh misses, so their shares, and those of the lowest frequencies, depend on the mesh.", "Tunnelling between branches is in the conductivity, and is left out of the shares of the heat and of the medians.", "An element's sites are numbered in the order in which the structure lists them.", "Wavevectors q are in the reciprocal axes of the conventional cell.", "The values leave out spin–orbit coupling.", "The remaining notes are on the crystal's structure and ground state.", "The gap in r²SCAN is typically 20 to 30% too narrow, by our tests."], "caution": "Some of these results are doubtful; see the notes after them.", "values": {"conductivity_W_per_m_K": 3.4, "conductivity_by_axis_W_per_m_K": {"a": 3.5, "b": 3.5, "c": 3.1}, "isotopically_pure_conductivity_W_per_m_K": 3.4, "conductivity_in_100_nm_grains_W_per_m_K": 2.6, "conductivity_by_axis_within_one_100_nm_grain_W_per_m_K": {"a": 2.7, "b": 2.7, "c": 2.2}, "frequency_below_which_heat_is_carried_in_100_nm_grains_cm-1": {"50%": 80, "90%": 280}, "percent_of_heat_by_the_lowest_three_branches_in_100_nm_grains": 65, "lattice_thermal_diffusivity_mm2_per_s": 1.4, "isochoric_heat_capacity_MJ_per_m3_K": 2.43, "heat_carriers": {"median_free_path_nm": 26, "median_speed_km_per_s": 3.6, "median_lifetime_ps": 7.0, "percent_of_heat_capacity_that_carries_half_the_heat": 0.51}, "frequency_below_which_heat_is_carried_cm-1": {"50%": 62, "90%": 237}, "percent_of_heat_by_frequency_cm-1": {"0 to 50": 30, "50 to 100": 41, "100 to 150": 8, "150 to 200": 7, "200 to 250": 5, "250 to 300": 3, "300 to 350": 2, "over 350": 5}, "percent_of_heat_by_branch": {"1": 14, "2": 33, "3": 27, "4": 2, "5": 2, "6": 3, "7 to 30": 19}, "modes_that_carry_the_most_heat": [{"branch": 3, "at": "q = (1/9, 0, 0)", "equivalent_wavevectors": 6, "frequency_cm-1": 53, "speed_km_per_s": 6.9, "lifetime_ps": 12, "percent_of_heat": 6.2}, {"branch": 2, "at": "q = (1/9, 0, 0)", "equivalent_wavevectors": 6, "frequency_cm-1": 31, "speed_km_per_s": 4.2, "lifetime_ps": 29, "percent_of_heat": 5.7}, {"branch": 3, "at": "q = (0, 0, 1/5)", "equivalent_wavevectors": 2, "frequency_cm-1": 32, "speed_km_per_s": 6.5, "lifetime_ps": 58, "percent_of_heat": 5.5}, {"branch": 2, "at": "q = (1/9, 0, 1/5)", "equivalent_wavevectors": 6, "frequency_cm-1": 37, "speed_km_per_s": 4.2, "lifetime_ps": 23, "percent_of_heat": 3.6}, {"branch": 3, "at": "q = (0, 1/9, 1/5)", "equivalent_wavevectors": 6, "frequency_cm-1": 61, "speed_km_per_s": 6.5, "lifetime_ps": 9.4, "percent_of_heat": 3.5}, {"branch": 1, "at": "q = (1/9, 0, 1/5)", "equivalent_wavevectors": 6, "frequency_cm-1": 35, "speed_km_per_s": 4.2, "lifetime_ps": 17, "percent_of_heat": 2.7}, {"branch": 3, "at": "q = (1/9, 0, 1/5)", "equivalent_wavevectors": 6, "frequency_cm-1": 57, "speed_km_per_s": 6.3, "lifetime_ps": 7.5, "percent_of_heat": 2.6}, {"branch": 2, "at": "q = (0, 1/9, 1/5)", "equivalent_wavevectors": 6, "frequency_cm-1": 34, "speed_km_per_s": 3.8, "lifetime_ps": 20, "percent_of_heat": 2.5}], "heat_capacity_weighted_anharmonic_linewidth_percent_of_frequency": 4.2, "cubic_forces_at_classical_thermal_displacements_percent_of_harmonic": 14, "four_phonon_percent_of_heat_carrying_phonons_scattering": 13, "tunnelling_percent_of_conductivity": 15}, "structure": {"cell": {"a": 5.771, "c": 13.804}, "sites": [["Ca", "3a", 0, 0, 0], ["Ca", "6c", 0, 0, 0.2691], ["Te", "3b", 0, 0, 0.5], ["O", "18f", 0.0421, 0.2887, 0.5821]], "relaxed_in": "r²SCAN", "starting_structure": "a calculated one from the Alexandria database"}, "ground_state": {"method": "r²SCAN", "program": "dft", "energy_above_hull_meV_per_atom": 30, "magnetic_order": "none"}, "notes_on_the_results": {"notes": ["The conductivity would be 15% higher without four-phonon scattering, and unchanged in the relaxation-time approximation.", "Our own correction for the longest sound waves, which phono3py's mesh samples poorly, gives 12% of the conductivity.", "The grains' walls are taken to scatter every phonon. The conductivity in grains includes 0.50 W/(m K) of tunnelling, which was calculated again with the walls' scattering added to the modes' widths. The values by axis within one grain include tunnelling.", "Tunnelling isn't calculated again for the mean values without four-phonon scattering and with one isotope of each element, but is held at 0.51 W/(m K).", "By the fitted force constants, the lowest optical mode at Γ is 135 cm⁻¹, with 79% of its kinetic energy on O and 21% on Ca (21% on Ca2); and the lowest mode of the waves that double the cell, at q = (0, 0, 3/2), is 79 cm⁻¹, with 66% of its kinetic energy on O and 34% on Ca (26% on Ca2). A mode can be low because its atoms are heavy, so these shares needn't show which atom is held most loosely.", "At 300 K its phonons are strongly damped. Heat then also shifts their frequencies, which is left out, and can change the value by a third or more.", "A separate calculation of its harmonic spectrum, by frozen waves, found no imaginary mode at its own wavevectors.", "The remaining notes are on the crystal's structure and ground state.", "The crystal lies 30 meV per atom above another structure of this formula, one built by analogy with a form of Mg₃TeO₆, in space group R-3 too but with its atoms arranged differently.", "Another structure of this formula, one from the Materials Project in space group P2_1/c, lies 28 meV per atom below the crystal."]}, "run_times": {"this_property": ["Drawing of randomly displaced supercells: 2 s on 4 vCPUs (Intel Xeon).", "r²SCAN single point, 112 runs: from 10 s (30 atoms, 9 k-points) to 46 s (40 atoms, 12 k-points) on 4 vCPUs, summing to 49 min.", "r²SCAN single point, 34 runs (50 atoms): from 4 s to 18 s (both of those: 9 k-points) on 16 vCPUs, summing to 3.9 min.", "r²SCAN DFPT permittivity and Born charges with their ground state (10 atoms, 4×4×4 k-mesh, further k-points of its own for the field's response): 7 s on 16 vCPUs (AMD EPYC).", "phono3py and FourPhonon, phonon Boltzmann transport with three-phonon scattering and randomly sampled four-phonon processes, after a fit of force constants to given forces (10 atoms, 1,215 three-phonon q-points): 4.1 min on 16 vCPUs (Intel Xeon).", "Together these used 5.4 vCPU-hours."]}}